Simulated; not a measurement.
{"formula": "CuO", "space_group": "P4_2/mmc", "property": "a calculation that gave no result", "of": {"calculation": "the electrons' response", "settings": {"functional": "hse06"}}, "method": {"name": "the electrons' response in HSE06, for the crystal as relaxed in r²SCAN", "program": "dft"}, "notes": ["The remaining notes are on the crystal's structure and ground state.", "r²SCAN binds monovalent Cu in oxides too weakly against divalent Cu and the metal, by about 0.1 eV for each Cu atom in our test against measurement. So it makes Cu₂O unstable against CuO and Cu, though the real one is stable.", "r²SCAN can choose the wrong magnetic order, or give one to a crystal that really has none."], "caution": "The crystal's structure or ground state is in some doubt; see the notes after the results.", "structure": {"cell": {"a": 2.894, "c": 5.141}, "sites": [["Cu", "2c", 0, 0.5, 0], ["O", "2e", 0, 0, 0.25]], "relaxed_in": "r²SCAN", "starting_structure": "a calculated one from the Alexandria database"}, "ground_state": {"method": "r²SCAN", "program": "dft", "energy_above_hull_meV_per_atom": 9, "magnetic_order": "antiferromagnetic"}, "notes_on_the_results": {"notes": ["It was stopped before it finished.", "The remaining notes are on the crystal's structure and ground state.", "The crystal's relaxation began in space group Cccm with 4 atoms in the primitive cell, and ended within 0.03 Å of the higher symmetry of space group P4_2/mmc.", "The crystal lies 9 meV per atom above another structure of this formula, one from the Materials Project in space group C2/c. That structure was calculated in its measured magnetic order, which our search of orders doesn't reach.", "Without a U, the gap in r²SCAN of a compound with moments on an open d shell can be several times too narrow."]}, "run_times": {"this_calculation": ["HSE06 single point (8 atoms, 120 k-points, spin-polarised): 19 s on 16 vCPUs (AMD EPYC).", "HSE06 DFPT permittivity and Born charges with their ground state, unfinished (8 atoms, 120 k-points, spin-polarised): 5.0 h on 16 vCPUs (AMD EPYC).", "Together these used 80 vCPU-hours."]}}